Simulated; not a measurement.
{"formula": "CuAuZn2", "space_group": "P4/mmm", "property": "relaxed structure and formation energy", "method": {"name": "r²SCAN", "program": "dft", "known_error": "On alloys and other crystals with few anions or none in our tests, it missed measured formation enthalpies by 0.05 eV per atom and volumes by 1.5% on average. Its competing phases and elements may have used any of our builds. Put on one zero, their energies agreed within 0.13 meV per atom in nine of ten, but about one magnetic run in fifty ended in another state."}, "notes": ["A learned potential took the relaxation's first steps, and DFT finished it. No distortion of lower symmetry was looked for, except any that an order of spins or orbitals brings, so the crystal may be unstable against one.", "The values with spin–orbit coupling rest on a further run, with no atom moved. All the others leave it out.", "The hull is built from a list of measured and predicted phases of these elements, in the same method. Most of those were relaxed by a learned potential and then loosely by DFT, which in a few left the potential's cell as it was.", "In our tests the cohesive energies of 22 transition metals missed by 0.4 eV per atom on average, and a compound carries its elements' errors in proportion.", "The states at the Fermi level are averaged over about 0.1 eV.", "The formation energy is relative to fcc Cu, fcc Au and hcp Zn."], "values": {"formation_energy_eV_per_atom": -0.156, "energy_above_hull_meV_per_atom": 16, "cohesive_energy_eV_per_atom": 2.72, "band_gap_eV": 0.0, "states_at_fermi_level_per_eV_per_atom": 0.25, "unenhanced_sommerfeld_coefficient_mJ_per_K2_per_mol_of_atoms": 0.58, "density_g_per_cm3": 11.5, "volume_Å3_per_atom": 14.13, "magnetic_order": "none", "formation_energy_with_spin_orbit_eV_per_atom": -0.166, "band_gap_with_spin_orbit_eV": 0.0, "states_at_fermi_level_with_spin_orbit_per_eV_per_atom": 0.25, "dimensions_of_bonding": 3, "is_polar": false, "nearest_neighbours_Å": {"Au–Zn": 2.68, "Cu–Zn": 2.68}, "neighbours": {"Cu": "8 Zn at 2.68 Å and 4 Au at 2.78 Å [cuboctahedron]", "Au": "8 Zn at 2.68 Å and 4 Cu at 2.78 Å [cuboctahedron]", "Zn": "4 Cu at 2.68 Å, 4 Au at 2.68 Å and 4 Zn at 2.78 Å [cuboctahedron]"}, "shortest_distances_of_other_pairs_Å": {"Cu–Cu": 3.64, "Au–Au": 3.64}, "lowest_mixture_of_other_formulas": [{"formula": "AuZn", "space_group": "P2_13", "share_of_atoms": 0.5, "formation_energy_eV_per_atom": -0.232, "structure_is_by_analogy": true}, {"formula": "Cu5Zn8", "space_group": "I-43m", "share_of_atoms": 0.342, "formation_energy_eV_per_atom": -0.126, "structure_is_from": "the Materials Project"}, {"formula": "Cu3Zn", "space_group": "I4/mmm", "share_of_atoms": 0.158, "formation_energy_eV_per_atom": -0.076, "structure_is_by_analogy": true}], "energy_above_that_mixture_meV_per_atom": 15}, "measured": ["Measured on Zn2CuAu (Fm-3m): volume 14.26 Å³/atom (diffraction).", "Measured on Zn2CuAu (Fm-3m): volume 14.38 Å³/atom (diffraction)."], "structure": {"cell": {"a": 3.938, "c": 3.644}, "sites": [["Cu", "1a", 0, 0, 0], ["Au", "1c", 0.5, 0.5, 0], ["Zn", "2e", 0, 0.5, 0.5]], "relaxed_in": "r²SCAN", "before_relaxation": {"source": "a calculated one from the Alexandria database", "space_group": "P4/mmm", "cell": {"a": 3.927, "c": 3.825}, "sites": [["Cu", "1a", 0, 0, 0], ["Au", "1c", 0.5, 0.5, 0], ["Zn", "2e", 0, 0.5, 0.5]]}}, "notes_on_the_results": {"notes": ["The crystal lies 16 meV per atom above another structure of this formula, one from Alexandria in space group I-4m2. That structure has a formation energy of −0.172 eV per atom and 14.1 Å³ per atom, and is listed with 4 atoms in its primitive cell. On its own mesh of k-points, that structure's gap is zero in r²SCAN.", "The AuZn in the mixture lies 10 meV per atom below a measured form, which is in space group Pm-3m (COD 1510322).", "Another structure of this formula, a measured one (COD 1510118) in space group Fm-3m, lies 1 meV per atom below the crystal, which counts as a tie, and has nearly the same volume.", "No lower state came from starting with parallel spins."]}, "run_times": {"relaxation_and_ground_state": ["The learned potential PET-MAD, first guess at the structure, which DFT may not use (4 atoms): 12 s on 4 vCPUs (Intel Xeon).", "r²SCAN single point, 4 runs (4 atoms): from 5 s (588 k-points, light settings) to 7 s (588 k-points, spin-polarised, light settings) on 4 vCPUs (Intel Xeon), summing to 25 s.", "r²SCAN relaxation (4 atoms, 640 k-points, 6 steps): 8 s on 4 vCPUs (Intel Xeon).", "r²SCAN relaxation (4 atoms, 3,718 k-points, 11 steps): 62 s on 16 vCPUs (Intel Xeon).", "r²SCAN single point with band energies (4 atoms, 768 k-points, bands at 333 k-points): 8 s on 4 vCPUs (Intel Xeon).", "r²SCAN single point with density of states (4 atoms, 2,662 k-points): 16 s on 4 vCPUs (Intel Xeon).", "r²SCAN+SOC single point with density of states (4 atoms, 2,662 k-points): 13 s on 16 vCPUs (AMD EPYC).", "Together these used 25 vCPU-minutes."]}}